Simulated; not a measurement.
{"formula": "C20H28N8Na2NiO6", "space_group": "P-1", "property": "Bader charges", "method": {"name": "r²SCAN+rVV10, with Bader's analysis of the density", "program": "our DFT code", "known_error": "In our tests on over 100 crystals, our DFT code's and VASP's mean charges of an element differed by 0.01 e in the median, and by about 0.3 e at most, in perchlorates, where our DFT code's match a calculation with all the electrons."}, "notes": ["Sites are numbered by element in the order of the structure's list, and are given only where an element's atoms differ by 0.05 e or more.", "A Bader charge is not an oxidation state: in a salt it's usually smaller, and in an alloy it also counts how the atoms share the space.", "Our own script averages the atoms' charges, and gives any maximum of the density on a bond between two like atoms of a non-metal or metalloid to those atoms.", "The remaining notes are on the crystal's structure and ground state.", "Without a U, the gap in r²SCAN+rVV10 of a compound with moments on an open d shell can be several times too narrow.", "r²SCAN+rVV10 can choose the wrong magnetic order, or give one to a crystal that really has none."], "caution": "The crystal's structure or ground state is in some doubt; see the notes after the results.", "values": {"mean_charges_e": {"Na": 0.9, "Ni": 1.38, "C": 0.72, "O": -1.26, "N": -1.41, "H": 0.05}, "charges_of_unlike_sites_e": {"C1": 1.76, "C2": 1.74, "C3": 1.5, "C4": 0.34, "C5": 0.8, "C6": 0.32, "C7": 0.85, "C8": -0.05, "C9": -0.05, "C10": -0.05, "N1": -1.41, "N2": -1.4, "N3": -1.53, "N4": -1.31, "H1": 0.11, "H2": 0.05, "H3": 0.05, "H4": 0.06, "H5": 0.04, "H6": 0.07, "H7": 0.05, "H8": 0.03, "H9": 0.05, "H10": 0.05, "H11": 0.03, "H12": 0.05, "H13": 0.02, "H14": 0.03}, "mean_basin_volumes_Å3": {"Na": 8.8, "Ni": 8.4, "C": 8.7, "O": 16.0, "N": 17.4, "H": 6.8}}, "structure": {"cell": {"a": 7.53, "b": 9.222, "c": 9.886, "alpha": 66.7, "beta": 90.07, "gamma": 89.5}, "sites": [["Na", "2i", 0.0236, 0.3718, 0.913], ["Ni", "1a", 0, 0, 0], ["C", "2i", 0.1442, 0.7966, 0.3256], ["C", "2i", 0.1523, 0.6018, 0.5583], ["C", "2i", 0.1572, 0.2735, 0.2235], ["C", "2i", 0.2277, 0.0879, 0.4711], ["C", "2i", 0.2831, 0.8777, 0.8702], ["C", "2i", 0.3097, 0.3672, 0.3912], ["C", "2i", 0.3395, 0.1418, 0.8783], ["C", "2i", 0.3495, 0.7545, 0.818], ["C", "2i", 0.3804, 0.0156, 0.8369], ["C", "2i", 0.4645, 0.2789, 0.8299], ["O", "2i", 0.1381, 0.8447, 0.9421], ["O", "2i", 0.1508, 0.4043, 0.1187], ["O", "2i", 0.2047, 0.1511, 0.951], ["N", "2i", 0.0892, 0.8846, 0.2118], ["N", "2i", 0.1047, 0.4996, 0.6663], ["N", "2i", 0.2251, 0.7123, 0.4467], ["N", "2i", 0.2276, 0.2451, 0.3555], ["H", "2i", 0.1035, 0.1676, 0.2136], ["H", "2i", 0.1594, 0.0886, 0.5685], ["H", "2i", 0.1627, 0.007, 0.4319], ["H", "2i", 0.2471, 0.3714, 0.4891], ["H", "2i", 0.2596, 0.7495, 0.7328], ["H", "2i", 0.2922, 0.4802, 0.2991], ["H", "2i", 0.3462, 0.6382, 0.9088], ["H", "2i", 0.3639, 0.047, 0.5041], ["H", "2i", 0.4447, 0.3489, 0.7123], ["H", "2i", 0.4514, 0.341, 0.4138], ["H", "2i", 0.4374, 0.3541, 0.8893], ["H", "2i", 0.3976, 0.7616, 0.1536], ["H", "2i", 0.4833, 0.7782, 0.7737], ["H", "2i", 0.5033, 0.0252, 0.7771]], "relaxed_in": "r²SCAN+rVV10", "starting_structure": "a measured one from the Crystallography Open Database"}, "ground_state": {"method": "r²SCAN+rVV10", "program": "our DFT code", "energy_above_hull_meV_per_atom": 192, "magnetic_order": "ferromagnetic", "kind_of_order_is_decided_in_this_method": false}, "notes_on_the_results": {"notes": ["The remaining notes are on the crystal's structure and ground state.", "Its volume ends 7% smaller than in the measured structure from which it began. The calculation leaves out thermal and zero-point expansion.", "The magnetic order is undecided, since the lowest states are too close to rank with confidence. The spins lie 7.5 Å or more apart and hardly couple, so they would be paramagnetic at all but the lowest temperatures."]}, "run_times": {"this_property": ["Our DFT code, r²SCAN+rVV10 single point with Bader charges (65 atoms, 64 k-points, spin-polarised): 2.0 min on 16 vCPUs (AMD EPYC)."]}}